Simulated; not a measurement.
{"formula": "YP2O7", "space_group": "Pa-3", "property": "magnetic moments under pressure", "method": {"name": "r²SCAN, from cells of slightly less and more volume with the shape and atoms relaxed, at 0 K", "program": "dft", "known_error": "In our tests of r²SCAN on three strongly magnetic metals, the net moment's fall with pressure was within 12% of the measured one in two of them, but three times too small in YFe₂, and in 29 crystals whose d ln m/d ln V was 1 or more, another meta-GGA found no magnetic order in half, and typically differed by a factor of two in the rest."}, "notes": ["The remaining notes are on the crystal's structure and ground state.", "r²SCAN can give a metal moments that are too large, or that the real one lacks, and can choose the wrong order."], "caution": "The crystal's structure or ground state is in some doubt; see the notes after the results.", "values": {"log_moment_slope_with_log_volume": 0.14, "hydrostatic_bulk_modulus_GPa": 91.4}, "structure": {"cell": {"a": 8.832}, "sites": [["Y", "4a", 0, 0, 0], ["P", "8c", 0.3971, 0.3971, 0.3971], ["O", "4b", 0.5, 0.5, 0.5], ["O", "24d", 0.0579, 0.7348, 0.4269]], "relaxed_in": "r²SCAN", "starting_structure": "a guess, made by putting other elements into another crystal's structure, and relaxing or resizing it with learned potentials"}, "ground_state": {"method": "r²SCAN", "program": "dft", "energy_above_hull_meV_per_atom": 157, "magnetic_order": "ferromagnetic", "kind_of_order_is_decided_in_this_method": false}, "notes_on_the_results": {"notes": ["With 2% less and more volume (steps of 0.02 in ln V), and the shape and atoms relaxed, in the same magnetic order, the pressure changes by +1.87 and −1.79 GPa, which is a bulk modulus of 91.4 GPa.", "The integral of the spin density's size, which is 0.12 μB per atom, changes by −0.28% when squeezed and by +0.26% when stretched, so d ln m/d ln V is 0.14. The net moment doesn't change.", "The remaining notes are on the crystal's structure and ground state.", "The magnetic order is undecided, since a rougher run with opposed spins, which are slight within the atomic spheres, ended near or below parallel spins and wasn't followed up.", "The ground state's Fermi level lies about 0.1 eV below a gap of about 6.2 eV, with 4 holes between them for every 40 atoms. The crystal's carriers and moments are those of holes in its anions' p bands. A functional without exact exchange spreads such holes too far, and so can a hybrid on the same symmetric structure. A real crystal would probably trap them, on single anions or in bonds between two, and not be a magnetic metal."]}, "run_times": {"this_property": ["r²SCAN relaxation in a fixed cell, 3 runs (40 atoms, 128 k-points, spin-polarised): from 55 s (1 step) to 85 s (5 steps) on 16 vCPUs (Intel Xeon), summing to 3.8 min."]}}